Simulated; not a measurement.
{"formula": "KWF6", "space_group": "Immm", "property": "band gap", "method": {"name": "HSE06, without phonons or spin–orbit coupling", "program": "dft", "known_error": "In our one test on a magnet of a 4d or 5d metal HSE06's gap was about 2 eV wider than the measured one, and in 44 magnetic insulators of 3d metals it missed by 0.7 eV on average."}, "notes": ["Spin–orbit coupling, which is left out, may change this gap.", "An atomic sphere holds only a third to three quarters of a 4d or 5d ion's spin.", "Coordinates of k are in the reciprocal axes of the conventional cell.", "The remaining notes are on the crystal's structure and ground state.", "The gap in r²SCAN+U may be too narrow, but a U on Mo or W can also open a gap in a crystal that is really a metal.", "The magnetic orders were compared without spin–orbit coupling, which is strong on W, and can change which is lowest.", "r²SCAN+U can choose the wrong magnetic order, or give one to a crystal that really has none.", "A U can give moments to a compound with one d electron that really has none, as it does the metal SrVO₃, and VO₂, whose ions really pair.", "With a U, an order of the d orbitals can distort a crystal far more than it really does."], "caution": "The crystal's structure or ground state is in some doubt; see the notes after the results.", "values": {"band_gap_eV": 2.05, "gap_type": "direct", "valence_top_at": "zone-boundary point k = (0, 0, 1)", "conduction_bottom_at": "zone-boundary point k = (0, 0, 1)", "least_direct_gap_eV": 2.05, "band_gap_with_spin_orbit_eV": null, "sizes_of_the_largest_moments_within_atomic_spheres_μB": {"W": 0.44}}, "structure": {"cell": {"a": 6.295, "b": 6.567, "c": 9.064}, "sites": [["K", "2a", 0, 0, 0], ["W", "2c", 0.5, 0.5, 0], ["F", "4i", 0, 0, 0.288], ["F", "8n", 0.2938, 0.2905, 0]], "relaxed_in": "r²SCAN+U (U = 3 eV on W)", "starting_structure": "a calculated one, made by putting other elements into a structure from the Materials Project or the Crystallography Open Database and relaxing it with the learned potential PET-OMat"}, "ground_state": {"method": "r²SCAN+U", "program": "dft", "energy_above_hull_meV_per_atom": 20, "band_gap_eV": 1.98, "band_gap_with_spin_orbit_eV": 1.97, "magnetic_order": "ferromagnetic", "kind_of_order_is_decided_in_this_method": false}, "notes_on_the_results": {"notes": ["Both edges belong to the majority spin.", "The conduction bands are as low at Γ, to within 0.01 eV.", "HSE06 with spin–orbit coupling isn't set up here for magnets. The change that the coupling makes in r²SCAN+U would leave a gap of 2.03 eV, but what it does to this partly filled shell there needn't hold in HSE06.", "The remaining notes are on the crystal's structure and ground state.", "The crystal's relaxation began in space group Fm-3m with 8 atoms in the primitive cell, and didn't keep that symmetry.", "The crystal lies 20 meV per atom above another structure of this formula, one built by analogy with a form of KCrF₆, in space group P-1.", "The magnetic order is undecided, since the lowest states are too close to rank with confidence."]}, "run_times": {"this_property": ["HSE06 single point with band energies, 2 runs (8 atoms, 48 k-points, bands at 3 k-points, spin-polarised): 18 to 46 s each on 16 vCPUs (Intel Xeon).", "PBEsol+U single point, 2 runs (8 atoms, 16 k-points, spin-polarised): 7 to 10 s each on 4 vCPUs (Intel Xeon).", "PBEsol+U search for the lowest filling of the orbitals (8 atoms, 16 k-points, spin-polarised, light settings): 44 s on 4 vCPUs (Intel Xeon).", "Together these used 21 vCPU-minutes."]}}